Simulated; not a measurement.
{"formula": "K6CuSi2O8", "space_group": "P-1", "property": "phonon spectrum", "method": {"name": "harmonic phonons by finite displacements in r²SCAN", "program": "The DFT code for the forces and phonopy 4.13 for the interpolation, with our own scripts for the force constants and sums", "known_error": "In our tests of r²SCAN on magnetic insulators, mostly with a U, the highest optical frequency at Γ, without any longitudinal shift, was typically 1% from the measured one and at worst 35% (17 crystals), and the entropy, which lacks the spins' part, up to 22% too low (4)."}, "notes": ["The force constants are from frozen waves at 8 distinct wavevectors, on a superlattice that is at least 12 Å across.", "The LO–TO splitting is from Born charges and ε∞ found by perturbation theory with PBEsol+U, on the crystal as relaxed in PBEsol+U, with a U of 7 eV on Cu, so the longitudinal modes and the highest frequency are less sure than the rest.", "The optical frequencies at Γ are without the shift of the longitudinal modes.", "The sums over the modes are given whether or not the crystal survives to each temperature, and leave out anharmonicity, thermal expansion and the spins' part.", "An instability between the calculated wavevectors could be missed, as could a weak one to a uniform strain.", "The Debye temperature is that of a Debye spectrum with the same mean frequency, and can lie far from the usual one, which rests on the sound waves.", "The dispersion's lines are in the reciprocal axes of the conventional cell, and run from Γ up to the wave that doubles the primitive cell. A point with * is interpolated, which is least sure for the lowest branches, and can make a real mode imaginary. At ζ = 0 the longitudinal modes have their shift for that direction.", "Wavevectors q are in the reciprocal axes of the conventional cell.", "The remaining notes are on the crystal's structure and ground state.", "r²SCAN can choose the wrong magnetic order, or give one to a crystal that really has none."], "caution": "The crystal's structure or ground state is in some doubt; see the notes after the results.", "structure": {"cell": {"a": 6.17, "b": 6.675, "c": 7.499, "alpha": 83.28, "beta": 87.48, "gamma": 69.87}, "sites": [["K", "2i", 0.1996, 0.1953, 0.5255], ["K", "2i", 0.2738, 0.3137, 0.0597], ["K", "2i", 0.3462, 0.6701, 0.3347], ["Cu", "1a", 0, 0, 0], ["Si", "2i", 0.2186, 0.7399, 0.7685], ["O", "2i", 0.0191, 0.0423, 0.2526], ["O", "2i", 0.1677, 0.5318, 0.7144], ["O", "2i", 0.254, 0.7291, 0.9895], ["O", "2i", 0.4363, 0.7754, 0.6579]], "relaxed_in": "r²SCAN", "starting_structure": "a calculated one from the Materials Project"}, "values": {"has_imaginary_modes": false, "highest_frequency_cm-1": 987, "optical_frequencies_at_gamma_cm-1": [57, 85, 86, 92, 110, 117, 121, 127, 128, 128, 135, 137, 143, 146, 146, 152, 155, 165, 165, 176, 181, 184, 186, 199, 202, 217, 246, 280, 307, 319, 333, 380, 445, 458, 467, 472, 502, 512, 520, 577, 793, 794, 798, 807, 902, 922, 941, 942], "highest_longitudinal_frequency_at_gamma_cm-1": 987, "frequencies_at_zone_boundary_cm-1": {"q = (0, 0, 1/2)": [49, 58, 62, 71, 81, 83, 94, 109, 112, 118, 124, 129, 129, 130, 136, 143, 148, 157, 158, 160, 163, 164, 168, 173, 188, 191, 207, 211, 221, 261, 277, 319, 328, 331, 373, 434, 465, 469, 472, 504, 518, 548, 576, 793, 793, 798, 821, 921, 930, 945, 946], "q = (0, 1/2, 0)": [50, 51, 70, 80, 86, 91, 99, 101, 110, 118, 121, 132, 136, 137, 141, 142, 146, 151, 153, 159, 163, 163, 174, 178, 185, 188, 202, 205, 223, 252, 276, 320, 329, 334, 373, 435, 460, 463, 478, 496, 518, 550, 575, 791, 792, 798, 819, 918, 930, 942, 962], "q = (1/2, 1/2, 0)": [53, 56, 57, 68, 78, 98, 100, 109, 110, 117, 118, 129, 132, 133, 138, 143, 148, 151, 155, 157, 163, 173, 175, 178, 187, 193, 203, 206, 223, 247, 279, 310, 316, 331, 379, 449, 458, 465, 482, 502, 513, 521, 579, 793, 796, 796, 807, 904, 932, 940, 981], "q = (1/2, 0, 1/2)": [55, 73, 74, 85, 92, 96, 99, 105, 111, 118, 123, 128, 134, 134, 142, 148, 150, 150, 156, 158, 164, 168, 179, 179, 183, 187, 197, 217, 218, 252, 271, 307, 316, 336, 369, 440, 462, 470, 473, 482, 534, 544, 574, 785, 792, 802, 824, 903, 926, 952, 966], "q = (0, 1/2, 1/2)": [55, 57, 65, 81, 85, 95, 98, 101, 107, 118, 119, 131, 134, 136, 137, 145, 151, 152, 158, 162, 163, 167, 177, 181, 186, 189, 200, 206, 218, 260, 273, 309, 317, 347, 369, 441, 460, 465, 477, 480, 532, 547, 575, 785, 793, 802, 822, 900, 939, 955, 955], "q = (1/2, 1/2, 1/2)": [56, 62, 78, 80, 82, 99, 104, 111, 117, 121, 124, 126, 128, 137, 141, 148, 151, 153, 155, 161, 162, 165, 170, 174, 184, 188, 196, 203, 218, 243, 278, 320, 328, 329, 372, 434, 463, 464, 482, 497, 519, 534, 577, 792, 794, 798, 816, 907, 931, 946, 971], "q = (1/2, 0, 0)": [61, 62, 76, 78, 85, 101, 104, 112, 115, 116, 121, 131, 132, 135, 144, 148, 149, 150, 151, 158, 160, 164, 165, 169, 187, 196, 209, 211, 212, 246, 277, 316, 325, 328, 374, 433, 463, 472, 474, 497, 517, 546, 573, 790, 792, 799, 820, 910, 922, 953, 965]}, "dispersion_cm-1": {"(ζ, 0, 0)": {"ζ = 0": [0, 0, 0, 57, 85, 86, 100, 110, 119, 121, 128, 129, 132, 135, 137, 144, 146, 146, 152, 155, 165, 170, 176, 183, 184, 187, 202, 216, 242, 246, 280, 315, 319, 333, 380, 445, 459, 467, 473, 502, 513, 540, 577, 793, 794, 798, 816, 911, 922, 942, 967], "ζ = 1/4*": [40, 41, 59, 68, 89, 92, 99, 108, 112, 124, 126, 127, 133, 137, 140, 143, 149, 151, 153, 157, 160, 167, 169, 176, 184, 194, 201, 215, 228, 249, 278, 314, 323, 331, 377, 438, 461, 470, 474, 499, 515, 543, 575, 791, 794, 798, 819, 910, 922, 947, 966], "ζ = 1/2": [61, 62, 76, 78, 85, 101, 104, 112, 115, 116, 121, 131, 132, 135, 144, 148, 149, 150, 151, 158, 160, 164, 165, 169, 187, 196, 209, 211, 212, 246, 277, 316, 325, 328, 374, 433, 463, 472, 474, 497, 517, 546, 573, 790, 792, 799, 820, 910, 922, 953, 965]}, "(0, ζ, 0)": {"ζ = 0": [0, 0, 0, 57, 85, 88, 92, 110, 117, 121, 127, 129, 133, 135, 137, 144, 146, 146, 152, 155, 165, 165, 176, 182, 184, 194, 202, 212, 236, 246, 280, 319, 319, 333, 380, 445, 458, 467, 475, 502, 513, 546, 577, 793, 794, 798, 816, 919, 922, 942, 959], "ζ = 1/4*": [32, 43, 54, 65, 83, 90, 92, 107, 115, 120, 123, 128, 133, 134, 139, 142, 148, 151, 156, 158, 161, 168, 171, 177, 187, 195, 201, 210, 223, 252, 278, 319, 324, 333, 377, 439, 459, 466, 476, 498, 516, 548, 576, 792, 794, 797, 818, 918, 927, 942, 960], "ζ = 1/2": [50, 51, 70, 80, 86, 91, 99, 101, 110, 118, 121, 132, 136, 137, 141, 142, 146, 151, 153, 159, 163, 163, 174, 178, 185, 188, 202, 205, 223, 252, 276, 320, 329, 334, 373, 435, 460, 463, 478, 496, 518, 550, 575, 791, 792, 798, 819, 918, 930, 942, 962]}, "(0, 0, ζ)": {"ζ = 0": [0, 0, 0, 57, 85, 86, 93, 110, 117, 121, 128, 129, 135, 137, 139, 143, 146, 146, 152, 156, 165, 165, 176, 184, 186, 187, 202, 210, 239, 246, 280, 317, 319, 338, 380, 445, 459, 467, 473, 502, 516, 546, 577, 793, 794, 798, 819, 922, 927, 942, 947], "ζ = 1/4*": [28, 36, 54, 67, 74, 88, 99, 101, 111, 123, 125, 128, 131, 135, 141, 144, 147, 151, 154, 158, 161, 168, 171, 175, 189, 191, 206, 210, 226, 256, 278, 318, 322, 336, 376, 439, 463, 468, 472, 503, 517, 547, 576, 793, 794, 798, 820, 921, 929, 943, 947], "ζ = 1/2": [49, 58, 62, 71, 81, 83, 94, 109, 112, 118, 124, 129, 129, 130, 136, 143, 148, 157, 158, 160, 163, 164, 168, 173, 188, 191, 207, 211, 221, 261, 277, 319, 328, 331, 373, 434, 465, 469, 472, 504, 518, 548, 576, 793, 793, 798, 821, 921, 930, 945, 946]}}, "density_of_states": {"bin_width_cm-1": 50, "percent_of_modes": [1, 11, 21, 18, 6, 3, 6, 2, 2, 8, 4, 2, 0, 0, 0, 5, 2, 0, 6, 2]}, "mean_frequency_cm-1": 329, "mean_frequency_by_element_cm-1": {"K": 134, "Cu": 215, "Si": 570, "O": 428}, "debye_temperature_of_the_mean_frequency_K": 630, "widest_gap_cm-1": 206, "branch_groups": [{"branches": 30, "range_cm-1": [0, 262], "kinetic_energy_percent": {"K": 60, "O": 28}}, {"branches": 1, "range_cm-1": [271, 280], "kinetic_energy_percent": {"O": 87, "Si": 11}}, {"branches": 3, "range_cm-1": [307, 347], "kinetic_energy_percent": {"O": 83, "Cu": 13}}, {"branches": 1, "range_cm-1": [369, 380], "kinetic_energy_percent": {"O": 61, "Cu": 21, "Si": 18}}, {"branches": 1, "range_cm-1": [432, 449], "kinetic_energy_percent": {"O": 84, "Si": 15}}, {"branches": 4, "range_cm-1": [458, 504], "kinetic_energy_percent": {"O": 75, "Si": 19}}, {"branches": 2, "range_cm-1": [512, 562], "kinetic_energy_percent": {"O": 82, "Si": 12}}, {"branches": 1, "range_cm-1": [573, 579], "kinetic_energy_percent": {"O": 92}}, {"branches": 4, "range_cm-1": [785, 837], "kinetic_energy_percent": {"O": 77, "Si": 23}}, {"branches": 4, "range_cm-1": [900, 987], "kinetic_energy_percent": {"O": 54, "Si": 46}}], "zero_point_energy_meV_per_atom": 61.1, "vibrational_free_energy_meV_per_atom": {"50 K": 61, "100 K": 58, "200 K": 44, "298 K": 23, "600 K": -81, "1000 K": -275}, "vibrational_entropy_J_per_K_mol_atoms": {"50 K": 2.4, "100 K": 8.0, "200 K": 17.7, "298 K": 25.0, "600 K": 40.1, "1000 K": 52.2}, "isochoric_heat_capacity_J_per_K_mol_atoms": {"50 K": 5.1, "100 K": 11.1, "200 K": 16.8, "298 K": 19.6, "600 K": 23.1, "1000 K": 24.2}, "isochoric_specific_heat_at_298_K_J_per_g_K": 0.692, "mean_on_site_force_constant_N_per_m": {"K": 47, "Cu": 245, "Si": 710, "O": 240}, "rms_displacement_along_one_axis_at_298_K_Å": {"K": 0.134, "Cu": 0.095, "Si": 0.091, "O": 0.117}, "rms_displacement_along_one_axis_at_0_K_Å": {"K": 0.061, "Cu": 0.043, "Si": 0.046, "O": 0.064}, "rms_displacement_by_axis_at_298_K_Å": {"K": {"a": 0.142, "b": 0.14, "c": 0.127}, "Cu": {"a": 0.102, "b": 0.097, "c": 0.087}, "Si": {"a": 0.098, "b": 0.097, "c": 0.084}, "O": {"a": 0.127, "b": 0.123, "c": 0.109}}}, "ground_state": {"method": "r²SCAN", "program": "dft", "energy_above_hull_meV_per_atom": 0, "magnetic_order": "antiferromagnetic"}, "notes_on_the_results": {"notes": ["The zone's boundary is listed only where a wave doubles the cell. The softest mode there has 77% of its kinetic energy on K and 18% on O. K moves furthest.", "The forces are those of its calculated antiferromagnetic order at 0 K.", "The remaining notes are on the crystal's structure and ground state.", "Without a U, the gap in r²SCAN of a compound with moments on an open d shell can be several times too narrow."]}, "run_times": {"this_property": ["r²SCAN single point, 244 runs (spin-polarised): from 24 s (34 atoms, 48 k-points) to 77 s (68 atoms, 24 k-points) on 16 vCPUs (AMD EPYC), summing to 3.4 h.", "PBEsol+U single point, 3 runs (34 atoms, spin-polarised): from 12 s (24 k-points) to 29 s (72 k-points) on 16 vCPUs (AMD EPYC), summing to 55 s.", "PBEsol+U search for the lowest filling of the orbitals (34 atoms, 6 k-points, spin-polarised, light settings): 9 s on 4 vCPUs (AMD EPYC).", "PBEsol+U relaxation (34 atoms, 24 k-points, spin-polarised, 5 steps): 28 s on 16 vCPUs (AMD EPYC).", "PBEsol+U single point with band energies, 2 runs (34 atoms, 72 k-points, spin-polarised): 32 s (bands at 30 k-points) and 58 s (bands at 85 k-points) on 16 vCPUs (AMD EPYC).", "PBEsol+U DFPT permittivity and Born charges with their ground state (34 atoms, 36 k-points, further k-points of its own for the field's response, spin-polarised): 1.8 min on 16 vCPUs (AMD EPYC).", "phonopy, phonon spectrum and thermal properties from given force constants (17 atoms): 8 s on 4 vCPUs (AMD EPYC).", "phonopy, phonon density of states from given force constants (17 atoms): 4 s on 4 vCPUs (AMD EPYC).", "phonopy, phonon dispersion from given force constants (17 atoms): 2 s on 4 vCPUs (AMD EPYC).", "Together these used 56 vCPU-hours."]}}